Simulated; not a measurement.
{"formula": "Sr2CuGaO3S", "space_group": "P4/nmm", "property": "point defect", "of": {"defect": "Sr vacancy", "site": ["Sr", "2c", 0.25, 0.25, 0.4133]}, "method": {"name": "DD-RSH-CAM supercell at one k-point, with the atoms held where r²SCAN left them after a search in PBEsol, and corrected for its size", "program": "VASP 6.6.1, with our DFT code for the band gap and the permittivities, and pydefect 0.10.1 for the correction"}, "notes": ["The remaining notes are on the crystal's structure and ground state.", "r²SCAN puts Cu's and Ag's filled d levels too high, so such a compound's gap is typically 0.8 to 1.5 eV too narrow, and can close."], "caution": "Some of these results are doubtful; see the notes after them.", "structure": {"origin_choice": 2, "cell": {"a": 3.858, "c": 15.749}, "sites": [["Sr", "2c", 0.25, 0.25, 0.1843], ["Sr", "2c", 0.25, 0.25, 0.4133], ["Cu", "2a", 0.75, 0.25, 0], ["Ga", "2c", 0.25, 0.25, 0.6884], ["O", "2c", 0.25, 0.25, 0.5693], ["O", "4f", 0.75, 0.25, 0.2884], ["S", "2c", 0.25, 0.25, 0.9099]], "relaxed_in": "r²SCAN", "starting_structure": "a calculated one from the Materials Project"}, "values": {"stable_charges": null, "transition_levels": null}, "ground_state": {"method": "r²SCAN", "program": "our DFT code", "energy_above_hull_meV_per_atom": 15, "magnetic_order": "none"}, "notes_on_the_results": {"notes": ["Charges from +2 to −2 were calculated, in a supercell of 128 atoms whose images lie 10.9 Å apart. There, at one mean-value k-point, away from Γ, VASP relaxed 27 defect structures with PBEsol, and then, with r²SCAN, the best at each charge that the defect held. A relaxation stops, often at its first step in the second functional, once it is predicted to gain under 4 meV more in the first or 8 meV in the second, and that gain is counted. One that runs out of steps may have up to 50 meV left. The size correction (after Kumagai and Oba) uses a static permittivity of 13.2 to 16.0 by axis. Of two sites it is on the one that is lowest at a charge of −2, by 0.25 eV in PBEsol. Its other charges were started only there, and on another site its levels may differ.", "VASP then ran DD-RSH-CAM on two of the defect's structures and on the perfect cell, with the atoms held. Those are the states that were stable in r²SCAN or might become so, and the hybrid hasn't tested any other charge. The valence-band top is the perfect cell's highest level, moved by r²SCAN's step from its k-point to the true top, and the gap of 3.1 eV is DD-RSH-CAM's by our DFT code. DD-RSH-CAM's share of exact exchange falls from 100% at short range to 20% at long range, which is the inverse of the crystal's electronic permittivity, and is half way between at 0.3 Å. In our tests DD-RSH-CAM gives Cu₂O its measured gap, but makes those of CuCl, CuBr and CuI 0.5 to 0.8 eV too wide.", "Its levels in DD-RSH-CAM aren't settled, since at a charge of −1 a carrier has a wide orbital, which in so small a cell gains up to 0.3 eV too much by exchange with itself.", "Counting from the valence-band top, the study from r²SCAN's energies, in HSE06's gap of 2.1 eV, has (0/−1) not settled; (−1/−2) not settled. Not all of that study's levels are settled.", "These further numbers aren't settled. By DD-RSH-CAM's own states, at −1 and −2, (−1/−2) lies 0.56 eV above the valence-band top. The energy of so spread a hole depends on the cell. At its one k-point, the perfect crystal's highest filled level lies 0.06 eV below the valence-band top, and the hole gains up to 0.29 eV by exchange with itself."], "on_the_method": {"known_error": "This sort of defect wasn't checked systematically, but donors' levels deeper than 0.1 eV were 0.4 eV from measured ones on average, and anion vacancies' 0.2 eV."}}, "run_times": {"this_property": ["Our DFT code, r²SCAN DFPT permittivity and Born charges with their ground state (16 atoms, 98 k-points, further k-points of its own for the field's response): 48 s on 16 vCPUs (AMD EPYC).", "Our DFT code, RPA@r²SCAN dielectric matrix at one q-point with its ground state (16 atoms, 4 k-points, 978 empty bands, 150 eV screening cutoff): 30 s on 16 vCPUs (AMD EPYC).", "Our DFT code, DD-RSH-CAM single point (16 atoms, 98 k-points): 1.9 min on 16 vCPUs (AMD EPYC).", "Our DFT code, r²SCAN single point (16 atoms, 36 k-points): 10 s on 4 vCPUs (AMD EPYC).", "Our DFT code, HSE06 single point (16 atoms, 98 k-points): 77 s on 16 vCPUs (AMD EPYC).", "Our DFT code, r²SCAN single point with band energies (16 atoms, 98 k-points, bands at 4 k-points): 14 s on 4 vCPUs (AMD EPYC).", "Our DFT code, r²SCAN DFPT Γ-point phonons, permittivity and Born charges with their ground state (16 atoms, 98 k-points, further k-points of its own for the field's response): 64 s on 16 vCPUs (AMD EPYC).", "pydefect, finite-size charge corrections, 22 runs: 2 to 4 s each on 4 vCPUs (AMD EPYC), summing to 52 s.", "Its runs, timed or not, include those on the perfect crystal, and the semilocal search for the defect's structures."]}}